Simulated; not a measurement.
{"formula": "MnCo4Al5", "space_group": "P4/mmm", "property": "electric field gradients and quadrupole couplings", "method": {"name": "r²SCAN", "program": "dft", "known_error": "In our tests on 74 crystals, none a known magnet or with a U, 83 quadrupole couplings lay typically 10% from the measured ones, but small ones can be far off, and in four salts with nearly degenerate d orbitals Fe's Mössbauer splittings were mostly 1.6 to 3 times too large."}, "notes": ["The gradients are for atoms at rest. Vzz is the tensor's principal value of largest size. A coupling is the size of eQVzz/h, for the isotope's tabulated quadrupole moment Q (Stone, IAEA, INDC(NDS)-0833, 2021). A site's number counts its element's sites in the structure's order.", "The gradients are those of the magnetic state, whose order, uneven filling of the orbitals or slight distortion can give a site a gradient or an asymmetry that the structure's symmetry forbids. Where it makes a site's atoms differ, the largest is given. An NQR line leaves out the hyperfine field of that order, which would split it.", "The remaining notes are on the crystal's structure and ground state.", "r²SCAN puts the magnetic metals Cr, Fe and Co too low in energy beside many of their compounds, so one that has been made can seem unstable, most of all where that element is among its competing phases.", "r²SCAN can give a metal moments that are too large, or that the real one lacks, and can choose the wrong order."], "caution": "Some of these results are doubtful; see the notes after them.", "values": {"sites": {"Mn": {"Vzz_1e21_V_per_m2": 2.6, "asymmetry": 0.0, "isotope": "55Mn", "quadrupole_coupling_size_MHz": 20.7, "highest_NQR_line_MHz": 6.22}, "Co1": {"Vzz_1e21_V_per_m2": 0.93, "asymmetry": 0.0, "isotope": "59Co", "quadrupole_coupling_size_MHz": 9.42, "highest_NQR_line_MHz": 2.02}, "Co2": {"Vzz_1e21_V_per_m2": -0.74, "asymmetry": 0.0, "isotope": "59Co", "quadrupole_coupling_size_MHz": 7.47, "highest_NQR_line_MHz": 1.6}, "Al1": {"Vzz_1e21_V_per_m2": 0.13, "asymmetry": 0.0, "Vzz_axis": "along c", "isotope": "27Al", "quadrupole_coupling_size_MHz": 0.472, "highest_NQR_line_MHz": 0.142}, "Al2": {"Vzz_1e21_V_per_m2": 0.11, "asymmetry": 0.0, "Vzz_axis": "along c", "isotope": "27Al", "quadrupole_coupling_size_MHz": 0.405, "highest_NQR_line_MHz": 0.121}, "Al3": {"Vzz_1e21_V_per_m2": 0.1, "asymmetry": 0.0, "Vzz_axis": "along c", "isotope": "27Al", "quadrupole_coupling_size_MHz": 0.341, "highest_NQR_line_MHz": 0.102}}}, "structure": {"cell": {"a": 2.855, "c": 14.416}, "sites": [["Mn", "1a", 0, 0, 0], ["Co", "2g", 0, 0, 0.2081], ["Co", "2g", 0, 0, 0.403], ["Al", "1d", 0.5, 0.5, 0.5], ["Al", "2h", 0.5, 0.5, 0.1136], ["Al", "2h", 0.5, 0.5, 0.306]], "relaxed_in": "r²SCAN", "starting_structure": "a calculated one from the Alexandria database"}, "ground_state": {"method": "r²SCAN", "program": "dft", "energy_above_hull_meV_per_atom": 10, "magnetic_order": "antiferromagnetic"}, "notes_on_the_results": {"notes": ["By Löwdin's projections, Al1's p orbital along the axis of Vzz holds 0.79 electrons, and the two across it 0.81 each on average; Al2's p orbital along the axis of Vzz holds 0.83 electrons, and the two across it 0.82 each on average; Al3's p orbital along the axis of Vzz holds 0.79 electrons, and the two across it 0.81 each on average. These counts move charge from anions to cations, so they compare only between sites with like neighbours, and to about 0.03 electron. In our tests an imbalance of under 0.2 electron followed the gradient poorly.", "At Mn, Co1 and Co2, a coarser mesh of k-points may change the gradient by up to a quarter, or by 0.04 × 10²¹ V/m² where it is small."]}, "run_times": {"this_property": ["r²SCAN single point with electric field gradients, 2 runs (20 atoms, spin-polarised): 30 s (392 k-points) and 61 s (968 k-points) on 16 vCPUs (AMD EPYC).", "r²SCAN single point (20 atoms, 392 k-points, spin-polarised): 34 s on 16 vCPUs (AMD EPYC).", "Together these used 33 vCPU-minutes."]}}